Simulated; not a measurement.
{"formula": "K2UCl4F2", "space_group": "P-1", "property": "magnetic ground state among collinear orders", "method": {"name": "r²SCAN+U (U = 1 eV on uranium)", "program": "dft", "known_error": "On oxides and halides of Ce and uranium we have tested it on only two measured magnets, which are too few to give its error."}, "notes": ["The moments are spins alone, and a site's is that within a sphere whose radius is about 0.4 of its atom's shortest bond.", "The values with spin–orbit coupling rest on a further run, with no atom moved and the spins started along c. All the others leave it out. A small change in an actinide's spin doesn't show that the coupling matters little.", "The moments on uranium are the spins alone, without the orbital moment, which opposes the spin and is usually as large or larger. The real moments on uranium, and their order, may be quite different, or they may vanish.", "In our tests on UO₂, CeO₂ and CeF₃, the gap in r²SCAN+U was about 1 to 3 eV too narrow (against the measured gaps in Chen and Kaltsoyannis, J. Phys. Chem. C 126, 11426, 2022; Lukens et al., Chemical Science, 2023; and Itoh et al., Journal of Luminescence, 2009).", "With spin–orbit coupling a gap in r²SCAN+U is usually too narrow, so it needn't be nearer the real one than the gap without."], "caution": "Some of these results are doubtful; see the notes after them.", "values": {"magnetic_order": "ferromagnetic", "kind_of_order_is_decided_in_this_method": false, "net_moment_μB_per_formula_unit": 2.0, "magnetisation_T": 0.1, "site_moments_μB": {"U": 1.6, "F": -0.03}, "with_spin_orbit": {"sizes_of_spin_moments_μB": {"U": 1.5}, "net_spin_moment_μB_per_formula_unit": 1.9}, "without_it_on_the_same_k_points": {"sizes_of_spin_moments_μB": {"U": 1.6}, "net_spin_moment_μB_per_formula_unit": 2.0}, "list_of_orders": [{"order": "spins opposed in all of the U–U pairs at 5.45 Å, all at 6.81 Å and all at 6.86 Å", "energy_meV_per_magnetic_atom": -1.8}, {"order": "spins opposed in none of the U–U pairs at 5.45 Å, none at 6.81 Å and all at 6.86 Å", "energy_meV_per_magnetic_atom": -1.5}, {"order": "spins opposed in none of the U–U pairs at 5.45 Å, all at 6.81 Å and none at 6.86 Å", "energy_meV_per_magnetic_atom": -1.0}, {"order": "spins opposed in none of the U–U pairs at 5.45 Å, all at 6.81 Å and all at 6.86 Å", "energy_meV_per_magnetic_atom": -0.9}, {"order": "parallel spins", "energy_meV_per_magnetic_atom": 0}]}, "structure": {"cell": {"a": 5.447, "b": 6.809, "c": 6.862, "alpha": 67.24, "beta": 81.73, "gamma": 82.93}, "sites": [["K", "2i", 0.3231, 0.321, 0.3428], ["U", "1a", 0, 0, 0], ["Cl", "2i", 0.203, 0.8322, 0.3714], ["Cl", "2i", 0.2209, 0.367, 0.8647], ["F", "2i", 0.2927, 0.8775, 0.8377]], "relaxed_in": "r²SCAN+U (U = 1 eV on uranium)", "starting_structure": "a calculated one from the Alexandria database"}, "ground_state": {"method": "r²SCAN+U", "program": "dft", "energy_above_hull_meV_per_atom": 28}, "notes_on_the_results": {"notes": ["By their coarse meshes of k-points, the list's energies can be several meV off.", "The crystal's relaxation began in space group C2/m with 9 atoms in the primitive cell, and didn't keep that symmetry.", "The magnetic order is undecided, since the lowest states are too close to rank with confidence. One of them has opposed spins and no net moment, and the values are for another.", "This is the lowest state found from nine collinear starts. The list's distances and energies, per U, are from rougher runs with fewer k-points, on the structure relaxed from parallel spins. With the full k-points, and relaxed only where that promised a gain, the best other state lies within 0.1 meV per U of it. In the rougher runs, an opposed order at −0.8 meV per U has a gap in r²SCAN+U that is 0.05 eV wider than parallel spins'. The list leaves out further states, from −0.9 up.", "The electrons with a U may settle in several states, and this is the lowest that a search found in this cell. The orbitals with a U have less symmetry than the starting structure, and the atoms were free to follow. An order of f orbitals can distort a crystal far more here than it really does."]}}